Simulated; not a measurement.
{"formula": "TlMoBr6", "space_group": "P-1", "property": "electric field gradients and quadrupole couplings", "method": {"name": "r²SCAN+U+rVV10 (U = 2.7 eV on Mo)", "program": "dft", "known_error": "In our tests on 74 crystals, none a known magnet or with a U, 83 quadrupole couplings lay typically 10% from the measured ones, but small ones can be far off, and in four salts with nearly degenerate d orbitals Fe's Mössbauer splittings were mostly 1.6 to 3 times too large."}, "notes": ["The gradients are for atoms at rest. Vzz is the tensor's principal value of largest size. A coupling is the size of eQVzz/h, for the isotope's tabulated quadrupole moment Q (Stone, IAEA, INDC(NDS)-0833, 2021). A site's number counts its element's sites in the structure's order.", "Spin–orbit coupling is left out, which can move the gradients at and beside Tl. In our tests it moved some heavy elements' by next to nothing, and Bi's in Bi₂Se₃ by over half.", "We haven't compared a gradient at Tl with measurement, so the known error doesn't cover it.", "The gradients are those of the magnetic state, whose order, uneven filling of the orbitals or slight distortion can give a site a gradient or an asymmetry that the structure's symmetry forbids. Where it makes a site's atoms differ, the largest is given. An NQR line leaves out the hyperfine field of that order, which would split it.", "The remaining notes are on the crystal's structure and ground state.", "r²SCAN+U+rVV10 can choose the wrong magnetic order, or give one to a crystal that really has none."], "caution": "Some of these results are doubtful; see the notes after them.", "values": {"sites": {"Tl": {"Vzz_1e21_V_per_m2": -10.3, "asymmetry": 0.65}, "Mo1": {"Vzz_1e21_V_per_m2": -3.09, "asymmetry": 0.8, "isotope": "95Mo", "quadrupole_coupling_size_MHz": 1.65, "highest_NQR_line_MHz": 0.45}, "Mo2": {"Vzz_1e21_V_per_m2": -1.24, "asymmetry": 0.72, "isotope": "95Mo", "quadrupole_coupling_size_MHz": 0.66, "highest_NQR_line_MHz": 0.183}, "Br1": {"Vzz_1e21_V_per_m2": -23.8, "asymmetry": 0.52, "Vzz_axis": "at 89° to its shortest bond (to Mo)", "isotope": "79Br", "quadrupole_coupling_size_MHz": 177, "highest_NQR_line_MHz": 92.5}, "Br2": {"Vzz_1e21_V_per_m2": 31.7, "asymmetry": 0.75, "Vzz_axis": "at 33° to its shortest bond (to Mo)", "isotope": "79Br", "quadrupole_coupling_size_MHz": 236, "highest_NQR_line_MHz": 129}, "Br3": {"Vzz_1e21_V_per_m2": -31.4, "asymmetry": 0.53, "Vzz_axis": "at 89° to its shortest bond (to Mo)", "isotope": "79Br", "quadrupole_coupling_size_MHz": 234, "highest_NQR_line_MHz": 123}, "Br4": {"Vzz_1e21_V_per_m2": -27.3, "asymmetry": 0.29, "Vzz_axis": "at 89° to its shortest bond (to Mo)", "isotope": "79Br", "quadrupole_coupling_size_MHz": 204, "highest_NQR_line_MHz": 103}, "Br5": {"Vzz_1e21_V_per_m2": -32.8, "asymmetry": 0.87, "Vzz_axis": "at 89° to its shortest bond (to Mo)", "isotope": "79Br", "quadrupole_coupling_size_MHz": 245, "highest_NQR_line_MHz": 137}, "Br6": {"Vzz_1e21_V_per_m2": -31.0, "asymmetry": 0.63, "Vzz_axis": "at 90° to its shortest bond (to Mo)", "isotope": "79Br", "quadrupole_coupling_size_MHz": 232, "highest_NQR_line_MHz": 123}}}, "structure": {"cell": {"a": 6.836, "b": 7.083, "c": 10.045, "alpha": 79.24, "beta": 85.15, "gamma": 78.75}, "sites": [["Tl", "2i", 0.0097, 0.3414, 0.2711], ["Mo", "1a", 0, 0, 0], ["Mo", "1h", 0.5, 0.5, 0.5], ["Br", "2i", 0.1666, 0.7415, 0.4534], ["Br", "2i", 0.1703, 0.6374, 0.0938], ["Br", "2i", 0.1997, 0.9395, 0.7755], ["Br", "2i", 0.2863, 0.1198, 0.094], ["Br", "2i", 0.3508, 0.2274, 0.4224], ["Br", "2i", 0.3552, 0.3984, 0.7463]], "relaxed_in": "r²SCAN+U+rVV10 (U = 2.7 eV on Mo)", "starting_structure": "a calculated one from the Alexandria database"}, "ground_state": {"method": "r²SCAN+U+rVV10", "program": "dft", "energy_above_hull_meV_per_atom": 53, "magnetic_order": "antiferromagnetic"}, "notes_on_the_results": {"notes": ["By Löwdin's projections, Br2's p orbital along the axis of Vzz holds 1.57 electrons, and the two across it 1.86 each on average; Br3's p orbital along the axis of Vzz holds 1.93 electrons, and the two across it 1.66 each on average; Br5's p orbital along the axis of Vzz holds 1.94 electrons, and the two across it 1.67 each on average. These counts move charge from anions to cations, so they compare only between sites with like neighbours, and to about 0.03 electron. In our tests such counts followed large changes of a gradient, but not always those of about 10%.", "Where the asymmetry is near 1, Vzz's sign and axis say little.", "The remaining notes are on the crystal's structure and ground state.", "The crystal's relaxation began in space group C2/c with 16 atoms in the primitive cell, and didn't keep that symmetry.", "The gap in r²SCAN+U+rVV10 may be too narrow, but a U on Mo or W can also open a gap in a crystal that is really a metal."]}, "run_times": {"this_property": ["r²SCAN+U+rVV10 single point with electric field gradients (32 atoms, 48 k-points, spin-polarised): 85 s on 16 vCPUs (AMD EPYC).", "r²SCAN+U+rVV10 single point (32 atoms, 48 k-points, spin-polarised): 1.7 min on 16 vCPUs (AMD EPYC).", "Together these used 50 vCPU-minutes."]}}